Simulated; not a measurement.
{"formula": "BaAu6Sb4", "space_group": "P-6", "property": "Mössbauer parameters", "of": {"nucleus": "197Au"}, "method": {"name": "r²SCAN", "program": "dft", "known_error": "Those of linear gold(I) were 11 to 38% too small, and those of square-planar gold(III) up to 1.9 mm/s off, most of all where the measured one is near zero."}, "notes": ["Spin–orbit coupling is left out, which can move the gradients at and beside Au and Sb. In our tests it moved some heavy elements' by next to nothing, and Bi's in Bi₂Se₃ by over half.", "Where the asymmetry is near 1, the signs and Vzz's axis say little.", "The line was fitted to shifts from −1.47 to +2.45 mm/s, so one outside that range may be further off."], "structure": {"cell": {"a": 8.119, "c": 4.703}, "sites": [["Ba", "1a", 0, 0, 0], ["Au", "3j", 0.5423, 0.0872, 0], ["Au", "3k", 0.0805, 0.3723, 0.5], ["Sb", "1c", "1/3", "2/3", 0], ["Sb", "3k", 0.3694, 0.3021, 0.5]], "relaxed_in": "r²SCAN", "starting_structure": "a calculated one from the Alexandria database"}, "values": {"sites": {"Au1": {"isomer_shift_mm_per_s": null, "quadrupole_splitting_mm_per_s": -1.41, "Vzz_1e21_V_per_m2": -11.8, "asymmetry": 0.89, "Vzz_axis": "along c"}, "Au2": {"isomer_shift_mm_per_s": null, "quadrupole_splitting_mm_per_s": -1.71, "Vzz_1e21_V_per_m2": -16.0, "asymmetry": 0.25, "Vzz_axis": "at right angles to c (towards a neighbouring Sb)"}}}, "ground_state": {"method": "r²SCAN", "program": "dft", "energy_above_hull_meV_per_atom": 75, "magnetic_order": "none"}, "notes_on_the_results": {"notes": ["The parameters are for atoms at rest. Velocities are for the γ ray of 77.3 keV. The splitting has the sign of eQVzz, for the ground level's tabulated quadrupole moment Q of +547 mb (Stone, IAEA, INDC(NDS)-0833, 2021). A site's number counts its element's sites in the structure's order.", "At Au1 the isomer shift comes out as +1.27 mm/s.", "At Au2 the isomer shift comes out as +2.72 mm/s.", "By Löwdin's projections in the DFT code, Au1's d orbitals hold 9.70 electrons, and dxy + dx²−y² − (dxz + dyz)/2 − dz² is +0.06, with z along the axis of Vzz; Au2's d orbitals hold 9.68 electrons, and dxy + dx²−y² − (dxz + dyz)/2 − dz² is +0.07, with z along the axis of Vzz. These counts move charge from anions to cations, so they compare only between sites with like neighbours, and to about 0.03 electron. A positive imbalance makes Vzz more positive, but uneven p orbitals, which aren't counted, often outweigh it.", "The isomer shift is against a source in Pt, from the density at the nucleus by a straight line that is fitted to the measured shifts of 12 sites. It misses those by nearly a fifth of their range, so the shift isn't given as a value."]}, "run_times": {"this_property": ["r²SCAN single point with electric field gradients (11 atoms, 896 k-points): 4.1 min on 4 vCPUs (Intel Xeon).", "r²SCAN single point with electric field gradients on a coarser k-mesh as a check (11 atoms, 396 k-points): 31 s on 4 vCPUs (Intel Xeon).", "r²SCAN single point (11 atoms, 396 k-points): 94 s on 4 vCPUs (Intel Xeon).", "Together these used 25 vCPU-minutes."]}}